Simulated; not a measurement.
{"formula": "Ir2VAl", "space_group": "P4/mmm", "property": "relaxed structure and formation energy", "method": {"name": "r²SCAN", "program": "our DFT code", "known_error": "On magnetic metals in our tests, it missed measured formation enthalpies by 0.08 eV per atom and volumes by 2% on average. Its competing phases and elements may have used any of our builds. Put on one zero, their energies agreed within 0.13 meV per atom in nine of ten, but about one magnetic run in fifty ended in another state."}, "notes": ["A learned potential took the relaxation's first steps, and DFT finished it. No distortion of lower symmetry was looked for, except any that an order of spins or orbitals brings, so the crystal may be unstable against one.", "The values with spin–orbit coupling rest on a further run, with no atom moved and the spins started along c. All the others leave it out. In our tests on six compounds, our DFT code and VASP differed by 0.01 eV per atom on average in the coupling's effect on the formation energy.", "The hull is built from a list of measured and predicted phases of these elements, in the same method. Most of those were relaxed by a learned potential and then loosely by DFT, which in a few left the potential's cell as it was.", "In our tests the cohesive energies of 22 transition metals missed by 0.4 eV per atom on average, and a compound carries its elements' errors in proportion.", "The states at the Fermi level are averaged over about 0.1 eV.", "The formation energy is relative to fcc Ir, bcc V and fcc Al.", "r²SCAN can give a metal moments that are too large, or that the real one lacks, and can choose the wrong order."], "caution": "Some of these results are doubtful; see the notes after them.", "structure": {"cell": {"a": 2.837, "c": 6.77}, "sites": [["Ir", "2g", 0, 0, 0.2577], ["V", "1c", 0.5, 0.5, 0], ["Al", "1d", 0.5, 0.5, 0.5]], "relaxed_in": "r²SCAN", "before_relaxation": {"source": "a calculated one from the Alexandria database", "space_group": "P4/mmm", "cell": {"a": 2.853, "c": 6.827}, "sites": [["Ir", "2g", 0, 0, 0.2568], ["V", "1c", 0.5, 0.5, 0], ["Al", "1d", 0.5, 0.5, 0.5]]}}, "values": {"formation_energy_eV_per_atom": -0.812, "energy_above_hull_meV_per_atom": 10, "cohesive_energy_eV_per_atom": 6.44, "band_gap_eV": 0.0, "states_at_fermi_level_per_eV_per_atom": 0.39, "unenhanced_sommerfeld_coefficient_mJ_per_K2_per_mol_of_atoms": 0.91, "density_g_per_cm3": 14.09, "volume_Å3_per_atom": 13.62, "magnetic_order": "antiferromagnetic", "kind_of_order_is_decided_in_this_method": true, "net_moment_μB_per_formula_unit": 0.0, "formation_energy_with_spin_orbit_eV_per_atom": -0.795, "band_gap_with_spin_orbit_eV": 0.0, "states_at_fermi_level_with_spin_orbit_per_eV_per_atom": 0.39, "dimensions_of_bonding": 3, "is_polar": false, "nearest_neighbours_Å": {"Ir–Al": 2.59, "Ir–V": 2.66}, "neighbours": {"Ir": "4 Al at 2.59 Å, 4 V at 2.66 Å and 4 Ir at 2.84 Å [cuboctahedron]", "V": "8 Ir at 2.66 Å and 4 V at 2.84 Å [cuboctahedron]", "Al": "8 Ir at 2.59 Å and 4 Al at 2.84 Å [cuboctahedron]"}, "shortest_distances_of_other_pairs_Å": {"V–Al": 3.38}, "lowest_mixture_of_other_formulas": [{"formula": "IrAl", "space_group": "Pm-3m", "share_of_atoms": 0.5, "formation_energy_eV_per_atom": -1.037, "structure_is_from": "the Materials Project"}, {"formula": "VIr", "space_group": "Cmmm", "share_of_atoms": 0.5, "formation_energy_eV_per_atom": -0.605, "structure_is_from": "the Materials Project"}], "energy_above_that_mixture_meV_per_atom": 10}, "notes_on_the_results": {"notes": ["Learned potentials relaxed some other structures of this formula and put them higher, and DFT didn't calculate them. The nearest is in space group Fm-3m, and is estimated to lie about 115 meV per atom higher.", "The relaxed crystal is itself among the listed phases, one from Alexandria.", "In its magnetic order, a distortion shifts atoms by up to 0.03 Å, which is averaged out in the structure that is given."]}, "run_times": {"relaxation_and_ground_state": ["The learned potential PET-OMat, first guess at the structure, which DFT may not use (4 atoms): 6 s on 4 vCPUs (AMD EPYC).", "Our DFT code, r²SCAN single point, 11 runs: from 6 s (4 atoms, 784 k-points, light settings) to 28 s (8 atoms, 400 k-points, spin-polarised, light settings) on 4 vCPUs (AMD EPYC), summing to 2.3 min.", "Our DFT code, r²SCAN single point, 7 runs (spin-polarised): from 13 s (8 atoms, 2,304 k-points) to 60 s (16 atoms, 1,152 k-points) on 16 vCPUs (AMD EPYC), summing to 3.0 min.", "Our DFT code, r²SCAN relaxation (4 atoms, 648 k-points, spin-polarised, 6 steps): 17 s on 4 vCPUs (AMD EPYC).", "Our DFT code, r²SCAN relaxation, 6 runs (spin-polarised): from 15 s (4 atoms, 3,888 k-points, 5 steps) to 90 s (16 atoms, 1,152 k-points, 4 steps) on 16 vCPUs (AMD EPYC), summing to 4.4 min.", "Our DFT code, r²SCAN single point (8 atoms, 392 k-points, spin-polarised, light settings): 57 s on 4 vCPUs (AMD EPYC).", "Our DFT code, r²SCAN single point with band energies (16 atoms, 1,152 k-points, bands at 198 k-points, spin-polarised): 52 s on 16 vCPUs (AMD EPYC).", "Our DFT code, r²SCAN single point with density of states (16 atoms, 108 k-points, 864-point k-mesh for the density of states, spin-polarised): 23 s on 16 vCPUs (AMD EPYC).", "Our DFT code, r²SCAN+SOC single point with density of states (16 atoms, 108 k-points, 864-point k-mesh for the density of states): 2.1 min on 16 vCPUs (AMD EPYC).", "Together these used 3.1 vCPU-hours."]}}